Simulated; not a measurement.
{"material": "amorphous SiO₂/largely crystalline HfO₂ with an oxide layer of 75% Y and 25% Rb", "family": "dipole layers between amorphous silica and largely crystalline hafnia", "design": {"dopant": "Y", "codopant": "Rb", "share": 25}, "added_cations_1e14_per_cm2": {"Rb": 1.81, "Y": 5.44}, "method": "Learned potentials made this structure. NEP89 quenched the two films, and PET-MAD relaxed them, and then, with every mass set to 25 u, melted the middle of the stack at 5000 K, held it at 3200 K for 4.5 ps, cooled it to 1400 K in 9 ps and then to 100 K, and relaxed it. r²SCAN at 500 eV (PAW, Γ point, dipole correction) then relaxed it for up to 12 steps, towards 0.12 eV/Å. Atoms tagged 0 stayed where the potentials put them, and those tagged 2 moved as one body. The undoped stacks' and crystalline oxides' values were calculated beforehand in the DFT code, with the same PAW files. A threshold shift is the vacuum step of a blank, which is the same stack with a layer of HfO₂, less this stack's.", "check_against_measurements": "This method missed its check: for six elements, differences between mean shifts were 0.32 V off, where 0.25 was allowed and predicting no change gives 0.44. That supports a large change's direction, and not its size. The other quantities are unchecked. No measured shift was compared for Rb. Measured with Y alone, in other stacks: −0.14 V for 0.1 nm of its oxide, and −0.22 V for 0.7 nm (Zheng et al., IEEE Transactions on Electron Devices, 2022).", "limits": "There is no silicon channel, gate metal or fixed charge, and the layer was put at the interface by hand. The potentials have no explicit long-range electrostatics. PET-MAD's energies favour large dipoles more than r²SCAN's do, so it probably exaggerates differences between layers. The slab's free faces can set its gap. The melt's height is fixed by an assumed volume for each oxide, which the added thickness mostly repeats.", "note": "This is one small glass. Its step scatters from glass to glass by 0.6 to 1.2 V, depending on the layer, so only the mean of many is a prediction. A state's shares are as the DFT code divides it among the atoms, and another division would give other shares.", "zero_of_the_shifts": "The blank only adds HfO₂ to HfO₂, which should shift nothing, yet its vacuum step lies 0.26 ± 0.05 V from that of the stack with no layer, for an unknown cause. So the zero of these shifts is unsure by about that much, and those from the blank were mostly more negative than the measured ones.", "threshold_shift_of_all_cells_V": {"mean": -1.014, "standard_error": 0.09, "cells": 125, "mean_from_the_stack_with_no_layer": -0.749}, "r2SCAN": {"vacuum_step_hafnia_less_silica_eV": 0.322, "slab_gap_eV": 3.389, "highest_filled_state_shares": {"O": 0.93, "Si": 0.0, "Hf": 0.01, "Y": 0.04, "Rb": 0.01}, "lowest_empty_state_shares": {"O": 0.61, "Si": 0.38, "Hf": 0.0, "Y": 0.0, "Rb": 0.01}, "threshold_shift_V": -1.588, "largest_force_left_eV_per_angstrom": 0.055, "dopants": {"Rb": {"effective_coordination_number": 6.24, "oxygen_bond_angstrom": 3.122, "share_of_its_oxygens_on_Si": 0.82, "share_of_its_oxygens_on_Hf": 0.12}, "Y": {"effective_coordination_number": 5.1, "oxygen_bond_angstrom": 2.252, "share_of_its_oxygens_on_Si": 0.42, "share_of_its_oxygens_on_Hf": 0.67}}, "Si_O_Si_bridges": 43, "oxygens_on_one_Si": 10, "O_O_bonds": 0}, "structure_from_the_learned_potentials": {"cell_angstrom": [10.5, 10.5, 29.0], "elements": "O O Si O O O O O O Si Si O Si Si Si O O O Si O O O Si O O O Si Si O O Si O O O Si O Si O O Si O O O O O Si O Si O Si Si O O Si Si Si O O O O O Si O O O O Si Si O O O O Hf O O Hf Hf O O Hf O O O Hf O O O O O O O O O Hf O O O Hf Hf O O Hf O Hf O O Hf O Hf O Hf O O O Hf O Hf Hf O O O O O Hf Hf O Hf Hf Hf Hf O O O O O O Hf O O O O Hf O O Y Y O O Y Rb Y Y O O Rb O O O O O Y O", "tags": "011110111000001011111011111000010110111000100010011000110110111011010101211221211111222112112222112221111222212121111222221121121111112211222222111111111111111111", "positions_angstrom": [[4.499, 5.243, 7.911], [0.758, 1.522, 11.568], [7.342, 2.726, 12.582], [0.406, 6.422, 14.232], [8.42, 10.16, 15.993], [5.368, 9.921, 7.741], [8.292, 6.22, 11.023], [9.298, 0.293, 10.165], [9.042, 8.187, 9.498], [0.792, 3.009, 8.561], [7.914, 2.068, 6.287], [8.447, 5.785, 8.42], [2.76, 0.124, 5.547], [0.438, 2.083, 5.776], [9.141, 6.562, 9.688], [2.792, 8.955, 5.133], [1.276, 3.852, 14.094], [2.843, 5.47, 9.808], [0.613, 5.108, 13.326], [0.231, 6.215, 9.964], [0.879, 9.374, 9.835], [0.823, 3.657, 5.392], [1.699, 6.158, 10.687], [5.753, 1.104, 9.737], [9.738, 8.887, 11.976], [8.574, 2.216, 11.653], [1.267, 2.319, 14.676], [3.788, 9.513, 7.934], [1.086, 4.467, 7.842], [6.609, 2.054, 5.282], [2.963, 7.455, 5.964], [2.462, 3.032, 9.007], [4.731, 3.863, 5.657], [5.906, 2.171, 11.997], [3.599, 4.283, 9.03], [4.02, 1.155, 5.128], [2.24, 1.104, 12.096], [1.662, 5.371, 12.094], [2.338, 7.6, 11.031], [8.201, 5.135, 6.963], [9.337, 1.757, 5.534], [6.716, 5.608, 6.394], [10.329, 1.696, 14.777], [8.079, 3.522, 6.991], [2.84, 0.066, 7.166], [6.01, 0.874, 8.156], [4.781, 3.602, 9.96], [5.057, 2.26, 5.814], [9.622, 5.495, 6.193], [9.821, 1.689, 10.814], [4.944, 2.172, 10.702], [3.342, 8.028, 7.441], [1.396, 0.926, 5.086], [5.08, 5.308, 6.382], [2.293, 9.124, 10.552], [8.321, 5.442, 12.458], [7.493, 1.018, 7.477], [2.448, 10.009, 11.903], [7.145, 4.334, 12.382], [1.676, 6.366, 5.981], [3.488, 1.755, 11.28], [6.892, 9.548, 15.533], [10.167, 2.816, 9.662], [4.261, 6.503, 5.583], [3.506, 9.525, 9.545], [8.126, 6.403, 13.72], [0.707, 5.04, 6.33], [9.858, 9.275, 10.432], [0.707, 1.94, 7.358], [2.344, 1.515, 13.656], [5.08, 1.998, 7.427], [7.484, 2.319, 14.079], [9.093, 4.746, 22.375], [5.517, 10.22, 20.214], [0.306, 10.134, 18.111], [3.842, 2.159, 23.48], [7.342, 2.16, 23.482], [5.591, 2.198, 19.749], [5.591, 6.108, 23.855], [2.095, 8.956, 18.345], [2.079, 10.253, 20.189], [5.582, 7.488, 20.124], [9.06, 5.255, 20.164], [9.024, 9.047, 17.799], [0.338, 8.882, 22.099], [9.094, 3.303, 23.904], [3.841, 8.881, 22.096], [5.57, 3.059, 16.372], [10.488, 2.399, 17.868], [3.846, 6.16, 21.896], [7.193, 5.135, 18.148], [1.889, 7.924, 16.63], [7.336, 8.88, 22.097], [9.086, 9.994, 22.382], [7.34, 6.161, 21.896], [9.087, 0.86, 23.854], [2.21, 5.049, 20.255], [0.562, 6.24, 19.861], [5.589, 9.998, 22.385], [7.346, 3.631, 22.088], [2.091, 3.301, 23.898], [0.22, 1.051, 19.674], [5.767, 0.179, 15.487], [5.613, 3.64, 18.25], [9.119, 2.37, 20.025], [0.342, 6.162, 21.895], [5.594, 4.748, 22.373], [5.59, 0.863, 23.861], [0.338, 7.405, 23.485], [9.091, 10.269, 20.223], [3.84, 7.406, 23.485], [2.152, 7.534, 19.806], [9.086, 8.549, 23.909], [5.605, 4.931, 20.281], [9.056, 3.85, 18.467], [7.694, 7.888, 18.867], [7.186, 6.231, 19.855], [0.34, 2.158, 23.479], [2.089, 6.106, 23.851], [3.844, 3.63, 22.086], [2.09, 0.859, 23.852], [0.338, 0.911, 21.895], [6.422, 8.379, 16.615], [7.41, 1.169, 19.759], [7.336, 7.405, 23.486], [4.294, 5.253, 18.152], [1.83, 3.385, 17.819], [2.089, 9.993, 22.38], [5.808, 8.91, 18.664], [3.894, 6.341, 19.786], [3.695, 10.443, 18.048], [7.548, 2.51, 18.062], [1.9, 2.248, 19.676], [0.398, 4.879, 18.389], [3.847, 0.911, 21.898], [2.089, 8.549, 23.907], [3.708, 1.176, 19.724], [10.405, 7.566, 18.507], [7.337, 0.911, 21.898], [0.342, 3.631, 22.084], [5.587, 8.552, 23.914], [2.093, 4.745, 22.373], [9.09, 6.108, 23.853], [5.592, 3.305, 23.9], [9.301, 8.287, 14.045], [0.324, 6.235, 16.52], [5.338, 5.988, 15.249], [7.324, 10.319, 18.286], [8.489, 2.033, 15.888], [4.32, 4.393, 13.344], [3.708, 6.504, 16.456], [4.24, 1.408, 16.276], [9.019, 4.406, 16.424], [4.04, 7.882, 18.21], [6.368, 9.384, 11.603], [9.734, 4.652, 12.599], [9.093, 7.64, 16.214], [2.145, 4.963, 16.542], [7.241, 8.908, 14.092], [2.139, 2.259, 16.055], [7.3, 6.114, 15.919], [3.738, 2.604, 18.136]]}, "structure_after_r2SCAN": {"cell_angstrom": [10.5, 10.5, 29.0], "elements": "O O Si O O O O O O Si Si O Si Si Si O O O Si O O O Si O O O Si Si O O Si O O O Si O Si O O Si O O O O O Si O Si O Si Si O O Si Si Si O O O O O Si O O O O Si Si O O O O Hf O O Hf Hf O O Hf O O O Hf O O O O O O O O O Hf O O O Hf Hf O O Hf O Hf O O Hf O Hf O Hf O O O Hf O Hf Hf O O O O O Hf Hf O Hf Hf Hf Hf O O O O O O Hf O O O O Hf O O Y Y O O Y Rb Y Y O O Rb O O O O O Y O", "tags": "011110111000001011111011111000010110111000100010011000110110111011010101211221211111222112112222112221111222212121111222221121121111112211222222111111111111111111", "positions_angstrom": [[4.499, 5.243, 7.911], [0.766, 1.551, 11.51], [7.36, 2.792, 12.562], [0.416, 6.504, 14.167], [8.436, 10.301, 15.945], [5.368, 9.921, 7.741], [8.285, 6.307, 10.985], [9.306, 0.33, 10.108], [9.066, 8.222, 9.41], [0.792, 3.009, 8.561], [7.914, 2.068, 6.287], [8.447, 5.785, 8.42], [2.76, 0.124, 5.547], [0.438, 2.083, 5.776], [9.155, 6.604, 9.658], [2.792, 8.955, 5.133], [1.256, 3.918, 14.068], [2.838, 5.486, 9.772], [0.616, 5.174, 13.288], [0.236, 6.243, 9.93], [0.893, 9.412, 9.752], [0.823, 3.657, 5.392], [1.701, 6.176, 10.659], [5.773, 1.106, 9.736], [9.779, 8.905, 11.887], [8.583, 2.241, 11.643], [1.292, 2.384, 14.634], [3.788, 9.513, 7.934], [1.086, 4.467, 7.842], [6.609, 2.054, 5.282], [2.963, 7.455, 5.964], [2.456, 3.033, 9.007], [4.731, 3.863, 5.657], [5.921, 2.228, 11.995], [3.599, 4.283, 9.037], [4.02, 1.155, 5.128], [2.241, 1.134, 12.058], [1.675, 5.394, 12.061], [2.331, 7.626, 10.99], [8.201, 5.135, 6.963], [9.337, 1.757, 5.534], [6.716, 5.608, 6.394], [10.37, 1.732, 14.734], [8.079, 3.522, 6.991], [2.84, 0.066, 7.166], [6.01, 0.874, 8.156], [4.788, 3.599, 9.94], [5.057, 2.26, 5.814], [9.622, 5.495, 6.193], [9.814, 1.716, 10.79], [4.968, 2.179, 10.703], [3.342, 8.028, 7.441], [1.396, 0.926, 5.086], [5.08, 5.308, 6.382], [2.274, 9.152, 10.527], [8.321, 5.52, 12.42], [7.493, 1.018, 7.477], [2.41, 10.031, 11.881], [7.163, 4.397, 12.311], [1.676, 6.366, 5.981], [3.51, 1.736, 11.242], [6.923, 9.692, 15.475], [10.142, 2.846, 9.635], [4.261, 6.503, 5.583], [3.512, 9.536, 9.538], [8.12, 6.508, 13.654], [0.707, 5.04, 6.33], [9.87, 9.313, 10.353], [0.707, 1.94, 7.358], [2.355, 1.586, 13.601], [5.08, 1.998, 7.427], [7.519, 2.456, 14.075], [9.131, 4.905, 22.304], [5.553, 10.38, 20.136], [0.341, 10.275, 18.039], [3.88, 2.318, 23.409], [7.38, 2.319, 23.411], [5.622, 2.354, 19.675], [5.629, 6.267, 23.784], [2.144, 9.12, 18.29], [2.115, 10.409, 20.114], [5.625, 7.638, 20.06], [9.098, 5.403, 20.093], [9.063, 9.187, 17.746], [0.376, 9.041, 22.028], [9.132, 3.462, 23.833], [3.879, 9.04, 22.024], [5.568, 3.224, 16.302], [10.502, 2.541, 17.776], [3.883, 6.319, 21.825], [7.244, 5.286, 18.078], [1.918, 8.06, 16.578], [7.374, 9.039, 22.026], [9.124, 10.153, 22.311], [7.377, 6.32, 21.825], [9.125, 1.019, 23.783], [2.256, 5.206, 20.16], [0.597, 6.386, 19.795], [5.627, 10.157, 22.314], [7.384, 3.79, 22.017], [2.128, 3.46, 23.827], [0.249, 1.195, 19.606], [5.769, 0.294, 15.421], [5.643, 3.805, 18.186], [9.155, 2.524, 19.952], [0.38, 6.321, 21.824], [5.632, 4.907, 22.302], [5.628, 1.022, 23.79], [0.376, 7.564, 23.414], [9.129, 10.413, 20.141], [3.878, 7.565, 23.414], [2.176, 7.69, 19.73], [9.124, 8.708, 23.838], [5.644, 5.084, 20.204], [9.086, 4.003, 18.41], [7.737, 8.033, 18.81], [7.223, 6.379, 19.795], [0.378, 2.317, 23.407], [2.127, 6.265, 23.78], [3.882, 3.789, 22.015], [2.128, 1.018, 23.78], [0.376, 1.07, 21.824], [6.465, 8.525, 16.562], [7.436, 1.323, 19.693], [7.374, 7.564, 23.415], [4.382, 5.461, 18.069], [1.851, 3.537, 17.757], [2.127, 10.152, 22.308], [5.861, 9.054, 18.617], [3.927, 6.512, 19.716], [3.706, 10.63, 17.984], [7.572, 2.666, 17.998], [1.912, 2.403, 19.601], [0.432, 5.021, 18.315], [3.885, 1.07, 21.826], [2.127, 8.708, 23.836], [3.734, 1.348, 19.668], [10.412, 7.696, 18.442], [7.375, 1.07, 21.827], [0.38, 3.79, 22.013], [5.625, 8.711, 23.842], [2.131, 4.904, 22.302], [9.128, 6.267, 23.782], [5.63, 3.464, 23.828], [9.325, 8.391, 13.983], [0.374, 6.379, 16.465], [5.395, 6.166, 15.18], [7.363, 10.475, 18.222], [8.568, 2.164, 15.874], [4.392, 4.255, 13.652], [3.763, 6.696, 16.384], [4.279, 1.538, 16.252], [9.062, 4.541, 16.353], [4.071, 8.074, 18.158], [6.247, 9.019, 11.586], [9.735, 4.734, 12.551], [9.133, 7.772, 16.131], [2.217, 5.114, 16.48], [7.286, 9.054, 14.031], [2.177, 2.382, 15.999], [7.342, 6.248, 15.892], [3.767, 2.797, 18.097]]}, "run_times": ["melt and quench of 2 cells with the learned potential PET-MAD, 64 runs (162 atoms): 2,376 to 4,956 s each on 4 vCPUs (AMD EPYC, Intel Xeon).", "r²SCAN relaxation, 126 runs (162 atoms): 130 to 880 s each on 16 vCPUs (AMD EPYC, Intel Xeon).", "HSE06 single point, 4 runs (162 atoms): 788 to 1,684 s each on 16 vCPUs (Intel Xeon)."]}